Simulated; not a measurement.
{"fragment": "Ni(CH3CH(CH3)NC(CH2)NCH(CH3)CH3)", "formula": "NiC8H16N2", "face": "NiSi₂(111)", "about": "Part of a network of reactions for the thermal atomic layer deposition of NiSi2 on itself. The slab was cut from the crystal at rev-vdW-DF2's lattice (a = 5.437 Å), and is 10.9 Å thick, with its lowest 50% of atoms held and Si outermost. In rev-vdW-DF2 it had the lowest surface energy of 18 endings of 9 low-index faces that aren't polar, each in its smallest cell, at chemical potentials midway between those of the film's equilibria with its two neighbouring solids. In rev-vdW-DF2's tests of this slab with Cl, CO and an adatom, a finer k-mesh than the energies' moved an energy of adsorption by up to 0.02 eV (2.5%), a wider cell (where the site was the same) by 0.009 eV (1.1%), and more held layers by 0.01 eV (1.2%), where the percentages are of those energies' mean size.", "method": "Plane-wave PAW DFT. rev-vdW-DF2 made the structures and vibrations, from starts that learned potentials proposed, and r²SCAN+rVV10, optB88-vdW and RPBE are single points on those structures. optB88-vdW is close kin to rev-vdW-DF2, so their agreement shows little, and RPBE has no dispersion, so it binds large fragments too weakly. A star marks what is adsorbed. Each fragment is alone in its cell on a clean face, where a film that grows is crowded and rough. Energies are electronic, with no zero-point energy unless they say so. The slab is Ni48Si96, with its lowest 72 atoms held, in a cell of 1.54 nm² by 30 Å, with a dipole correction. Its k-mesh is 2×2 shifted for structures and 2×2 shifted for energies, which are extrapolated from a Gaussian smearing of 0.2 eV. Each energy had a search for lower electronic states. rev-vdW-DF2's also tested for a magnet, and the other methods have spin only where it found one. Free molecules and solids were relaxed in rev-vdW-DF2 too, in cells and meshes of their own, and each method has one cutoff for them and the slab. Atoms count as bonded within 1.22 times the sum of their covalent radii plus 0.1 Å, and hollows of different stacking aren't told apart. Wavenumbers are with the slab held still, so by the reduced mass the stretch of a bond to one of its atoms is too low, by up to about half where that atom is much the lighter.", "search": "The learned potential PET-MAD relaxed 112 starts, which were made by docking it at random sites. It then tried 96 changes to the lowest. Another learned potential relaxed 144 more starts. DFT relaxed 4 of the proposed structures.", "known_errors": ["Against 9 binding energies of H, O and small molecules on Ru, Rh and Ir, derived from measurements, the mean absolute error was 0.33 eV (29% of the mean size) in rev-vdW-DF2, 0.49 (43%) in r²SCAN+rVV10, 0.33 (29%) in optB88-vdW and 0.29 (25%) in RPBE. In rev-vdW-DF2, all of them were too strong. RPBE's error is mostly that of NH₃ and two alkanes, which it binds too weakly or not at all. In rev-vdW-DF2, 7 differences between them of over 0.2 eV (0.61 on average) were 25% off, and 100% had the right sign. So rev-vdW-DF2 missed our pass mark (0.2 eV and 25%, with differences under 50% off and 85% right in sign). Trends between faces are barely tested. No measured case had a halogen, a precursor or a large ligand, or was on Mo or a compound.", "In all 26 whole reactions that were checked against tabulated enthalpies (of metal halides, carbonyls and RuO₄), all four methods put the way from the gaseous precursor to the film too far uphill, by a mean 1.6 to 1.9 eV a molecule (47% to 57% of the mean size). Their spread doesn't show this error, and how it's shared among the steps is unknown.", "A random 75 early fragments were searched again, about three times as hard and from another seed. In rev-vdW-DF2 that found a state over 0.1 eV lower (3% of a mean formation energy) in 6 of them, by at most 0.8 eV. The larger ones among them had had about 50 to 65 starts on PET-MAD, where later ones have 112."], "first_starts_that_became_something_else_on_PET-MAD": {"NiH(CH3CH(CH2)NC(CH2)NCH(CH3)CH3)*": 2, "Ni* + CH3CH(CH3)NC(CH2)NCH(CH3)CH3*": 1}, "formation_energy_eV": {"reaction": "Ni(solid) + 8 CH4(g) + 2 NH3(g) → Ni(CH3CH(CH3)NC(CH2)NCH(CH3)CH3)* + 11 H2(g)", "rev-vdW-DF2": 5.66, "r²SCAN+rVV10": 6.46, "optB88-vdW": 5.49, "RPBE": 8.74, "range": "3.25 eV, 49% of their mean size (0.97 eV without RPBE)", "signs": "agree"}, "in_rev-vdW-DF2": {"bonded": "Ni to 3 Ni and 4 Si; C to 1 Si; N to 1 Si", "bonds_to_the_slab_Å": {"Ni1–Si(s)": [2.28, 2.29, 2.32, 2.39], "Ni1–Ni(s)": [2.62, 2.65, 2.65], "C2–Si(s)": [2.04], "N6–Si(s)": [1.77]}, "own_bonds_Å": {"C2–C5": 1.48, "C5–N6": 1.42, "N6–C7": 1.48, "C7–C9": 1.53, "C7–C13": 1.53, "Ni1–N17": 2.11, "C5–N17": 1.32, "N17–C18": 1.49, "C18–C20": 1.53, "C18–C24": 1.53}, "bader_charge_e": -1.34, "bader_charges_e": {"Ni1": -0.05, "C2": -0.51, "C5": 0.9, "N6": -1.4, "C7": 0.35, "C9": 0.02, "C13": 0.02, "N17": -1.07, "C18": 0.32, "C20": 0.02, "C24": 0.03}, "work_function_eV": {"clean": 4.74, "with_it": 4.13}, "d_band_centre_of_the_bonded_atoms_when_clean_eV": -2.66, "largest_move_of_a_slab_atom_Å": 0.23, "poses_and_their_eV_above_it_on_the_structures_mesh": [["Ni to 3 Ni and 4 Si; C to 1 Si; N to 1 Si", 0.0], ["Ni to 3 Ni and 4 Si; C to 1 Si; N to 1 Si", 0.2], ["Ni to 1 Ni and 2 Si; C to 1 Si; N to 1 Si", 0.44], ["Ni to 3 Ni and 4 Si; C to 1 Si; C to 1 Ni; N to 1 Si (×2)", 0.52]], "structure_Å": "Ni1 0.00 0.00 0.67; C2 -2.01 3.10 2.12; H3 -1.24 3.76 2.53; H4 -3.00 3.37 2.53; C5 -1.70 1.65 2.19; N6 -2.74 0.80 1.72; C7 -3.65 0.20 2.73; H8 -4.44 -0.29 2.12; C9 -2.95 -0.88 3.56; H10 -2.51 -1.65 2.91; H11 -3.67 -1.36 4.23; H12 -2.14 -0.45 4.16; C13 -4.33 1.25 3.61; H14 -3.60 1.76 4.26; H15 -4.85 2.00 3.00; H16 -5.07 0.76 4.26; N17 -0.52 1.12 2.38; C18 0.51 1.89 3.12; H19 0.74 2.84 2.58; C20 1.80 1.08 3.24; H21 2.54 1.64 3.83; H22 2.24 0.85 2.26; H23 1.59 0.12 3.75; C24 0.00 2.23 4.52; H25 0.76 2.79 5.08; H26 -0.92 2.82 4.51; H27 -0.20 1.30 5.07; Si(s) -0.02 -0.11 -1.61; Ni(s) -1.10 1.81 -0.92; Ni(s) -1.17 -1.96 -0.67; Ni(s) 2.20 -0.09 -0.76; Si(s) -2.34 0.05 0.16; Si(s) 1.10 1.87 -0.09; Si(s) 1.07 -1.99 0.14; Si(s) -2.20 3.62 0.16"}, "run_times": ["a search for a fragment's poses with the learned potential PET-MAD (171 atoms): 2,787 s on 16 vCPUs (Intel Xeon).", "relaxations with a learned potential, and not DFT (171 atoms): 41 s on one shared H100.", "rev-vdW-DF2 relaxation of a slab, 5 runs (144 to 171 atoms): 56 to 1,786 s each on 16 vCPUs (AMD EPYC, Intel Xeon).", "rev-vdW-DF2 single point on a slab, with a search for lower electronic states, 3 runs (144 to 171 atoms): 43 to 505 s each on 16 vCPUs (AMD EPYC).", "r²SCAN+rVV10 single point on a slab, with a search for lower electronic states, 2 runs (144 to 171 atoms): 229 to 280 s each on 16 vCPUs (AMD EPYC).", "optB88-vdW single point on a slab, with a search for lower electronic states, 2 runs (144 to 171 atoms): 49 to 61 s each on 16 vCPUs (AMD EPYC).", "RPBE single point on a slab, with a search for lower electronic states, 2 runs (144 to 171 atoms): 35 to 42 s each on 16 vCPUs (AMD EPYC).", "rev-vdW-DF2 force constants of an adsorbate by finite differences in the DFT code, 5 runs (171 atoms): 1,006 to 4,102 s each on 16 vCPUs (AMD EPYC, Intel Xeon)."]}